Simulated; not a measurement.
{"formula": "KAsSeS", "space_group": "Cc", "property": "spin–orbit splittings at the band edges", "method": {"name": "r²SCAN with spin–orbit coupling", "program": "dft", "known_error": "In our tests on 11 semiconductors with no atom heavier than tellurium, r²SCAN's split-off energies were typically 5% under the measured ones (in Carrier and Wei, arXiv:cond-mat/0403409), while its gaps are usually too narrow, and its spin splittings have had only one test against measurement (Sakano et al., arXiv:1205.3005)."}, "notes": ["The bands, and so the gap, were made self-consistent with spin–orbit coupling, with no atom moved.", "Coordinates of k are in the reciprocal axes of the conventional cell.", "The remaining notes are on the crystal's structure and ground state.", "The gap in r²SCAN+rVV10 is typically 20 to 30% too narrow, by our tests."], "caution": "The crystal's structure or ground state is in some doubt; see the notes after the results.", "structure": {"cell": {"a": 12.925, "b": 6.184, "c": 6.066, "beta": 106.03}, "sites": [["K", "4a", 0, 0.2374, 0], ["As", "4a", 0.2282, 0.2895, 0.651], ["Se", "4a", 0.2709, 0.3328, 0.0742], ["S", "4a", 0.0555, 0.2649, 0.5334]], "relaxed_in": "r²SCAN+rVV10", "starting_structure": "a calculated one, made by putting other elements into a structure from the Materials Project or the Crystallography Open Database and relaxing it with the learned potential PET-OMat"}, "values": {"r²SCAN_gap_without_the_coupling_eV": 1.78, "r²SCAN_gap_with_the_coupling_eV": 1.75, "valence_top_at": "near k = (0.47, 0.49, −0.01)", "conduction_bottom_at": "near k = (0.26, 0.51, 0)", "valence_spin_splitting_meV": 3, "valence_spin_splitting_coefficient_α_eV_Å": 0.08, "conduction_spin_splitting_meV": 6, "conduction_spin_splitting_coefficient_α_eV_Å": 0.11}, "ground_state": {"method": "r²SCAN+rVV10", "program": "dft", "energy_above_hull_meV_per_atom": 7, "magnetic_order": "none"}, "notes_on_the_results": {"notes": ["Without the coupling, neither edge is a threefold level that lies clear of the other bands, so no split-off energy is given.", "Spins at the valence edge: the band's two branches lie 3.1 meV apart. The edge lies 0.024 Å⁻¹ from the zone-boundary point k = (0.5, 0.5, 0), where time reversal makes them meet, and under 1 meV higher than the band there. Near that point they part by 2αk, with a linear coefficient α of 0.08 eV Å roughly along [1 3 3], under 0.05 roughly along [1 −3 3], and next to nothing at right angles to both. The spins mix Rashba's pattern with a radial one. Their component along any one axis makes up at most 81% of their squared length, with each direction of k weighted by its splitting squared. Rashba's pattern makes up 34% of the spins' squared length, with the same weights.", "Spins at the conduction edge: the band's two branches lie 6.1 meV apart. The edge lies 0.122 Å⁻¹ from the zone-boundary point k = (0.5, 0.5, 0), where time reversal makes them meet, and 2.8 meV lower than the band there. Near that point they part by 2αk, with a linear coefficient α of 0.11 eV Å roughly along [1 3 1] and next to nothing across it. The edge was found in a direction in which α is under 0.05 eV Å. The spins keep mostly to one axis, roughly along [3 −1 2]. Their component along it makes up 96% of their squared length, with each direction of k weighted by its splitting squared. The points that are equivalent to it, or nearly, have other axes, and over them all the share is 93%. Rashba's pattern makes up 54% of the spins' squared length, with the same weights.", "The remaining notes are on the crystal's structure and ground state.", "The crystal's relaxation moved far from the starting structure."]}, "run_times": {"this_property": ["r²SCAN single point, 2 runs (8 atoms): 8 s (48 k-points) and 22 s (180 k-points) on 4 vCPUs (Intel Xeon).", "r²SCAN single point with band energies, 3 runs (8 atoms, 48 k-points): from 18 s (bands at 15 k-points) to 26 s (bands at 94 k-points) on 4 vCPUs (Intel Xeon), summing to 69 s.", "r²SCAN+SOC single point with band energies (8 atoms, 48 k-points, with a search for the band edges over many further k-points): 40 s on 16 vCPUs (Intel Xeon).", "Together these used 17 vCPU-minutes."]}}